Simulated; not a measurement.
{"formula": "Na2B4O7", "space_group": "P-1", "property": "relaxed structure and ground state", "method": {"name": "PBE", "program": "VASP 6.6.1", "in_general": "The crystal is relaxed with density functional theory in VASP, a plane-wave PAW code, using PBE, a GGA functional, with spin. DFT starts from a learned potential's guess (PET-MAD or PET-OMat) where that lies near the starting structure, and from the starting structure too where the guess goes far. A few collinear magnetic orders are tried wherever a moment survives, and the relaxation keeps the starting symmetry unless such an order lowers it. All this is at 0 K, for perfectly ordered crystals, without zero-point energy, spin–orbit coupling, a Hubbard U or long-range dispersion forces. VASP gives the energies, forces and stresses, and our own optimiser moves the atoms and the cell, with the stress corrected for the finite cutoff."}, "values": {"volume_Å3_per_atom": 11.86, "density_g_per_cm3": 2.17, "formation_energy_eV_per_atom": -2.358, "band_gap_eV": 4.61, "least_direct_gap_eV": 4.67, "magnetic_order": "none"}, "structure": {"cell": {"a": 6.623, "b": 8.78, "c": 10.658, "alpha": 93.31, "beta": 94.33, "gamma": 90.91}, "sites": [["Na", "2i", 0.0209, 0.0433, 0.2714], ["Na", "2i", 0.0626, 0.582, 0.6433], ["Na", "2i", 0.3276, 0.1579, 0.4816], ["Na", "2i", 0.3896, 0.3575, 0.889], ["B", "2i", 0.1053, 0.3116, 0.0772], ["B", "2i", 0.1547, 0.7549, 0.0895], ["B", "2i", 0.165, 0.7773, 0.4704], ["B", "2i", 0.2542, 0.7391, 0.8692], ["B", "2i", 0.3363, 0.561, 0.3589], ["B", "2i", 0.3759, 0.821, 0.2974], ["B", "2i", 0.4259, 0.3248, 0.2266], ["B", "2i", 0.4512, 0.9418, 0.7761], ["O", "2i", 0.0213, 0.8163, 0.5438], ["O", "2i", 0.0332, 0.7045, 0.836], ["O", "2i", 0.0491, 0.2826, 0.9483], ["O", "2i", 0.1891, 0.8177, 0.2096], ["O", "2i", 0.1884, 0.615, 0.4375], ["O", "2i", 0.287, 0.8992, 0.8375], ["O", "2i", 0.3016, 0.7292, 0.0082], ["O", "2i", 0.3015, 0.3543, 0.1074], ["O", "2i", 0.3073, 0.8756, 0.4224], ["O", "2i", 0.3462, 0.4073, 0.3385], ["O", "2i", 0.3659, 0.6327, 0.7926], ["O", "2i", 0.4006, 0.1595, 0.2546], ["O", "2i", 0.4557, 0.0899, 0.7398], ["O", "2i", 0.4551, 0.6634, 0.3045]], "relaxed_in": "PBE", "starting_structure": "a measured one from the Crystallography Open Database", "before_relaxation": {"space_group": "P-1", "cell": {"a": 6.549, "b": 8.626, "c": 10.491, "alpha": 93.25, "beta": 94.87, "gamma": 90.84}, "sites": [["Na", "2i", 0.0229, 0.0362, 0.2725], ["Na", "2i", 0.0608, 0.5781, 0.6437], ["Na", "2i", 0.3247, 0.1606, 0.4823], ["Na", "2i", 0.3898, 0.367, 0.8875], ["B", "2i", 0.1079, 0.3192, 0.0778], ["B", "2i", 0.1555, 0.7444, 0.0909], ["B", "2i", 0.1715, 0.7778, 0.4741], ["B", "2i", 0.2507, 0.7399, 0.8685], ["B", "2i", 0.3445, 0.556, 0.3666], ["B", "2i", 0.3817, 0.8155, 0.2994], ["B", "2i", 0.4291, 0.3227, 0.2288], ["B", "2i", 0.4489, 0.9466, 0.7797], ["O", "2i", 0.0253, 0.8189, 0.5449], ["O", "2i", 0.0281, 0.7053, 0.8351], ["O", "2i", 0.049, 0.2966, 0.9473], ["O", "2i", 0.1913, 0.8067, 0.2124], ["O", "2i", 0.1965, 0.6127, 0.4443], ["O", "2i", 0.284, 0.9026, 0.8408], ["O", "2i", 0.3016, 0.7226, 0.008], ["O", "2i", 0.3049, 0.3636, 0.1101], ["O", "2i", 0.3144, 0.8756, 0.4243], ["O", "2i", 0.3513, 0.4007, 0.345], ["O", "2i", 0.3607, 0.6348, 0.7879], ["O", "2i", 0.4005, 0.1544, 0.2497], ["O", "2i", 0.4516, 0.096, 0.7425], ["O", "2i", 0.4653, 0.6584, 0.3116]]}}, "measured": ["Measured at 298 K: a = 6.549 Å, b = 8.626 Å, c = 10.491 Å, α = 93.25°, β = 94.87° and γ = 90.84° (Nishiyasu and Kyono, Journal of Mineralogical and Petrological Sciences, 2023; COD 1570775). The relaxed volume is 4.7% larger. In the measured cell, the relaxed fractional coordinates put every atom within 0.13 Å of its measured place."], "notes_on_the_results": {"notes": ["Relaxed Na₂B₄O₇: space group P-1, 52 atoms in the primitive cell, 11.86 Å³ per atom, 2.17 g/cm³", "Neighbours: Na1 and Na4 have 6 O at 2.30 to 2.87 Å [more O from 3.22 Å]. Na2 has 6 O at 2.29 to 2.73 Å. Na3 has 7 O at 2.32 to 2.96 Å [1 more O at 3.52 Å]. B1, B2, B3, B5 and B8 have 3 O at 1.31 to 1.46 Å. B4, B6 and B7 have 4 O at 1.45 to 1.51 Å. O1 has 1 B at 1.31 Å and 3 Na (1 at 2.30, 1 at 2.32 and 1 at 2.38 Å). O2 has 2 B at 1.36 and 1.50 Å (124° apart) and 2 Na at 2.29 and 2.57 Å. O3, O4, O6, O7 and O8 have 2 B at 1.36 to 1.50 Å (119 to 130° apart) and 1 Na at 2.35 to 2.48 Å. O5, O11 and O12 have 2 B at 1.38 to 1.51 Å (117 to 122° apart) and 2 Na at 2.44 to 2.72 Å. O9 has 2 B at 1.41 and 1.50 Å (114° apart) and 3 Na (1 at 2.52, 1 at 2.58 and 1 at 2.87 Å). O10 and O13 have 2 B at 1.36 to 1.49 Å (126 to 129° apart) and 2 Na at 2.73 to 2.92 Å. O14 has 2 B at 1.37 and 1.49 Å (116° apart) and 2 Na at 2.37 and 2.96 Å. The shortest Na–B distance is 2.70 Å and Na–Na 3.02 Å.", "Formation energy: −2.358 eV per atom, from bcc Na (space group Im-3m), α-rhombohedral B (space group R-3m) and O₂ molecules.", "Magnetism: no moments survive from a start with parallel spins.", "Band gap (PBE): 4.61 eV, indirect, from the zone-boundary point k = (0, 0.5, −0.5) to Γ. The least direct gap is 4.67 eV, at Γ. Here k is in the reciprocal axes of the conventional cell."]}, "run_times": {"this_calculation": ["The learned potential PET-MAD, first guess at the structure, which DFT may not use (52 atoms): 20 s on 4 vCPUs (Intel Xeon).", "VASP, PBE single point, 2 runs (52 atoms): 1.8 min (12 k-points, spin-polarised, light settings) and 4.6 min (40 k-points) on 32 vCPUs (Intel Xeon).", "The learned potential PET-OMat, finite-difference Hessian to precondition DFT's relaxation (52 atoms): 40 s on 4 vCPUs (AMD EPYC).", "VASP, PBE relaxation (52 atoms, 12 k-points, 7 steps): 9.5 min on 32 vCPUs (Intel Xeon).", "VASP, PBE single point with band energies (52 atoms, 18 k-points, bands at 123 k-points): 16 min on 32 vCPUs (AMD EPYC).", "Together these used 17 vCPU-hours."]}}